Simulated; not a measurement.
{"formula": "LiAuNpTe3", "space_group": "Cmcm", "property": "band gap", "method": {"name": "HSE06, without phonons or spin–orbit coupling", "program": "dft", "known_error": "In our tests HSE06 left no gap in two magnets that are measured to have one of about 1 eV or more."}, "notes": ["The calculation keeps the crystal's symmetry, so it could miss a gap that needs orbitals or charges to order, or atoms to pair.", "The remaining notes are on the crystal's structure and ground state.", "A partly filled 5f shell has several states in r²SCAN, and a calculation can end in one that is up to 0.1 eV per atom above the lowest, with another gap and another ranking of the magnetic orders. In our tests, r²SCAN's volumes for metals with moments on uranium, plutonium or americium ran from 6% too small to 15% too large.", "The ground state's moments on neptunium are the spins alone, without the orbital moments that spin–orbit coupling brings. The real moments on neptunium, and their order, may be quite different, and in many such metals they vanish.", "DFT can miss strong correlation in the 5f bands of neptunium, so the real states at the Fermi level may be quite different.", "r²SCAN+rVV10 can give a metal moments that are too large, or that the real one lacks, and can choose the wrong order."], "structure": {"cell": {"a": 4.177, "b": 14.674, "c": 11.3}, "sites": [["Li", "4c", 0, 0.1715, 0.25], ["Au", "4c", 0, 0.5267, 0.25], ["Np", "4a", 0, 0, 0], ["Te", "4c", 0, 0.9053, 0.25], ["Te", "8f", 0, 0.3523, 0.5641]], "relaxed_in": "r²SCAN+rVV10", "starting_structure": "a calculated one from the Open Quantum Materials Database"}, "values": {"band_gap_eV": 0.0}, "ground_state": {"method": "r²SCAN+rVV10", "program": "dft", "energy_above_hull_meV_per_atom": 83, "band_gap_eV": 0.0, "band_gap_with_spin_orbit_eV": 0.0, "magnetic_order": "antiferromagnetic"}, "run_times": {"this_property": ["HSE06 single point with band energies, with its SCF unconverged, 2 runs (24 atoms, 24 k-points, bands at 5 k-points, spin-polarised): 7.5 to 15 min each on 32 vCPUs (Intel Xeon).", "PBEsol+U single point, with its SCF unconverged (24 atoms, 5 k-points, spin-polarised): 8.1 min on 4 vCPUs (Intel Xeon).", "PBEsol+U single point (24 atoms, 5 k-points, spin-polarised): 25 min on 16 vCPUs (Intel Xeon).", "PBEsol+U single point, 2 runs (24 atoms, 5 k-points, spin-polarised): 45 to 74 s each on 4 vCPUs (Intel Xeon).", "PBEsol+U search for the lowest filling of the orbitals (24 atoms, 5 k-points, spin-polarised, light settings): 8.5 min on 4 vCPUs (Intel Xeon).", "HSE06 single point with band energies (24 atoms, 24 k-points, bands at 5 k-points, spin-polarised): 39 min on 32 vCPUs (Intel Xeon).", "Together these used 40 vCPU-hours."]}}